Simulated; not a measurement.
{"formula": "MgP2O6", "space_group": "C2/c", "property": "point defect", "of": {"defect": "interstitial Mg"}, "method": {"name": "HSE06 supercell at one k-point, with the atoms held where r²SCAN left them after a search in PBEsol, and corrected for its size", "program": "VASP 6.6.1, with our DFT code for the band gap and the permittivities, and pydefect 0.10.1 for the correction", "known_error": "This sort of defect wasn't checked systematically, but donors' levels deeper than 0.1 eV were 0.3 eV from measured ones on average, and anion vacancies' 0.5 eV."}, "notes": ["Charges from +2 to −2 were calculated, in a supercell of 108 atoms whose images lie 10.0 Å apart. There, at one mean-value k-point, away from Γ, VASP relaxed eleven defect structures with PBEsol, and then, with r²SCAN, the best at each charge that the defect held. A relaxation stops, often at its first step in the second functional, once it is predicted to gain under 4 meV more in the first or 8 meV in the second, and that gain is counted. One that runs out of steps may have up to 50 meV left. The size correction (after Kumagai and Oba) uses a static permittivity of 4.6 to 6.0 by axis.", "Only its likeliest places were calculated, so a lower one may have been missed. Only the nearest neighbours are listed, so longer bonds may be left out.", "The remaining notes are on the crystal's structure and ground state.", "The gap in r²SCAN is typically 20 to 30% too narrow, by our tests."], "caution": "Some of these results are doubtful; see the notes after them.", "values": {"host_band_gap_eV": 7.74, "stable_charges": [2, 0], "further_charges_may_be_stable": true, "transition_levels": [{"charges": "+2/0", "above_valence_band_eV": 4.25, "below_conduction_band_eV": 3.49}]}, "structure": {"cell": {"a": 11.749, "b": 8.261, "c": 9.982, "beta": 119.04}, "sites": [["Mg", "4c", 0.25, 0.25, 0], ["Mg", "4e", 0, 0.5526, 0.25], ["P", "8f", 0.0088, 0.2383, 0.4768], ["P", "8f", 0.1972, 0.0096, 0.6967], ["O", "8f", 0.0289, 0.3809, 0.4033], ["O", "8f", 0.0493, 0.2588, 0.9185], ["O", "8f", 0.0759, 0.1072, 0.1517], ["O", "8f", 0.1444, 0.146, 0.5665], ["O", "8f", 0.2016, 0.4191, 0.8246], ["O", "8f", 0.2333, 0.0795, 0.8474]], "relaxed_in": "r²SCAN", "starting_structure": "a calculated one from the Materials Project"}, "ground_state": {"method": "r²SCAN", "program": "our DFT code", "energy_above_hull_meV_per_atom": 0, "magnetic_order": "none"}, "notes_on_the_results": {"notes": ["VASP then ran HSE06 on five of the defect's structures and on the perfect cell, with the atoms held. Those are the states that were stable in r²SCAN or might become so, and the hybrid hasn't tested any other charge. The valence-band top is the perfect cell's highest level, moved by r²SCAN's step from its k-point to the true top, and the gap of 7.7 eV is HSE06's by our DFT code.", "The study in r²SCAN has these doubts. A charge more negative than 0 would be unusual for this defect, and isn't counted. Whether a charge more negative than 0 is stable isn't known, since that turns on an energy that this method can't give. The hybrid ran only on its structures, so a level beside a charge of −2 isn't settled here either.", "As the Fermi level rises through the gap, the defect's charge seems to go from +2 to 0, then −2. (+2/0) lies 4.25 eV above the valence-band top and 3.49 eV below the conduction-band bottom. It takes more than one electron at once (negative U), and there the charge +1 lies 0.43 eV higher. (0/−2) isn't settled, and came out 5.97 eV above the valence-band top and 1.77 eV below the conduction-band bottom. It takes more than one electron at once (negative U), and there the charge −1 lies 1.09 eV higher.", "Counting from the valence-band top, the study from r²SCAN's energies, in the same gap, has (+2/0) at 4.20 eV; (0/−2) at 5.90 eV. Not all of that study's levels are settled.", "At a charge of +2, it has 5 O at 1.97 to 2.22 Å. At a charge of 0, it has 4 O at 1.87 to 2.02 Å, and 2 O atoms have moved 0.9 to 1.1 Å off their sites. At a charge of −2, it has 3 O at 1.85 to 2.04 Å, and one P atom has moved 1.3 Å towards it.", "At a charge of −2 the defect has more electrons than its kind usually holds. The extra electrons may be trapped on the host's atoms beside it, and no run shows whether they would be lower if trapped far away.", "HSE06 often makes so wide a gap too narrow, by a few tenths of an eV or, in the widest, by over 2 eV, so levels may lie further from one edge or both than is given, and one just inside the true gap may be missed.", "Another form of this crystal is 2 meV per atom lower, so this one may be unstable to a distortion that this supercell can't hold."]}, "run_times": {"this_property": ["Our DFT code, r²SCAN single point (36 atoms, 30 k-points): 37 s on 4 vCPUs (AMD EPYC).", "Our DFT code, HSE06 single point with band energies (36 atoms, 16 k-points, bands at 1 k-point): 1.8 min on 16 vCPUs (AMD EPYC).", "Our DFT code, r²SCAN single point with band energies (36 atoms, 48 k-points, bands at 4 k-points): 10 s on 16 vCPUs (AMD EPYC).", "Our DFT code, r²SCAN DFPT Γ-point phonons, permittivity and Born charges with their ground state (36 atoms, 30 k-points, further k-points of its own for the field's response): 94 s on 16 vCPUs (AMD EPYC).", "pydefect, finite-size charge corrections, 18 runs: 2 to 4 s each on 4 vCPUs, summing to 45 s.", "Its runs, timed or not, include those on the perfect crystal, and the semilocal search for the defect's structures."]}}